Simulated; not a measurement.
{"formula": "Ti6TaZn5", "space_group": "Immm", "property": "relaxed structure and formation energy", "method": {"name": "r²SCAN", "program": "dft", "known_error": "On alloys and other crystals with few anions or none in our tests, it missed measured formation enthalpies by 0.05 eV per atom and volumes by 1.5% on average. Its competing phases and elements may have used any of our builds. Put on one zero, their energies agreed within 0.13 meV per atom in nine of ten, but about one magnetic run in fifty ended in another state."}, "notes": ["A learned potential took the relaxation's first steps, and DFT finished it. No distortion of lower symmetry was looked for, except any that an order of spins or orbitals brings, so the crystal may be unstable against one.", "The values with spin–orbit coupling rest on a further run, with no atom moved and the spins started along c. All the others leave it out.", "The hull is built from a list of measured and predicted phases of these elements, in the same method. Most of those were relaxed by a learned potential and then loosely by DFT, which in a few left the potential's cell as it was.", "In our tests the cohesive energies of 22 transition metals missed by 0.4 eV per atom on average, and a compound carries its elements' errors in proportion.", "The states at the Fermi level are averaged over about 0.1 eV.", "A label such as Ti1 counts that element's sites, in the structure's order.", "The formation energy is relative to ω-Ti (lower in r²SCAN than its usual form), bcc Ta and hcp Zn.", "Our list of phases has no other structure of this formula, so none was compared."], "caution": "Some of these results are doubtful; see the notes after them.", "structure": {"cell": {"a": 4.491, "b": 6.244, "c": 13.455}, "sites": [["Ti", "4g", 0, 0.2527, 0], ["Ti", "8l", 0, 0.2503, 0.3327], ["Ta", "2b", 0, 0.5, 0.5], ["Zn", "2c", 0.5, 0.5, 0], ["Zn", "4i", 0, 0, 0.1614], ["Zn", "4j", 0.5, 0, 0.3332]], "relaxed_in": "r²SCAN", "before_relaxation": {"source": "a calculated one from the Alexandria database", "space_group": "Immm", "cell": {"a": 4.513, "b": 6.286, "c": 13.508}, "sites": [["Ti", "4g", 0, 0.2516, 0], ["Ti", "8l", 0, 0.2507, 0.3337], ["Ta", "2b", 0, 0.5, 0.5], ["Zn", "2c", 0.5, 0.5, 0], ["Zn", "4i", 0, 0, 0.1633], ["Zn", "4j", 0.5, 0, 0.3324]]}}, "values": {"formation_energy_eV_per_atom": -0.173, "energy_above_hull_meV_per_atom": 49, "cohesive_energy_eV_per_atom": 3.79, "band_gap_eV": 0.0, "states_at_fermi_level_per_eV_per_atom": 0.73, "unenhanced_sommerfeld_coefficient_mJ_per_K2_per_mol_of_atoms": 1.72, "density_g_per_cm3": 7.0, "volume_Å3_per_atom": 15.72, "magnetic_order": "antiferromagnetic", "kind_of_order_is_decided_in_this_method": true, "net_moment_μB_per_formula_unit": 0.0, "formation_energy_with_spin_orbit_eV_per_atom": -0.173, "band_gap_with_spin_orbit_eV": 0.0, "states_at_fermi_level_with_spin_orbit_per_eV_per_atom": 0.74, "dimensions_of_bonding": 3, "is_polar": false, "nearest_neighbours_Å": {"Ti–Zn": 2.68, "Ti–Ta": 2.74}, "neighbours": {"Ti1": "6 Zn (2 at 2.68, 2 at 2.72 and 2 at 2.73 Å), 2 Ta at 2.74 Å and 6 Ti (1 at 3.09, 1 at 3.16 and 4 at 3.18 Å)", "Ti2": "7 Zn at 2.72 to 2.79 Å, 1 Ta at 2.74 Å and 6 Ti at 3.12 to 3.18 Å", "Ta": "8 Ti at 2.74 Å and 6 Zn at 3.12 Å", "Zn1": "8 Ti (4 at 2.73 and 4 at 2.74 Å), 2 Ta at 3.12 Å and 4 Zn at 3.17 Å", "Zn2": "8 Ti (2 at 2.68, 4 at 2.73 and 2 at 2.79 Å), 4 Zn (2 at 3.12 and 2 at 3.22 Å) and 2 Ta at 3.12 Å", "Zn3": "8 Ti (4 at 2.72 and 4 at 2.74 Å) and 6 Zn (2 at 3.12, 2 at 3.17 and 2 at 3.22 Å)"}, "lowest_mixture_of_other_formulas": [{"formula": "TiZn", "space_group": "P4/mmm", "share_of_atoms": 0.667, "formation_energy_eV_per_atom": -0.263, "structure_is_by_analogy": true}, {"formula": "Ti2Zn", "space_group": "I4/mmm", "share_of_atoms": 0.25, "formation_energy_eV_per_atom": -0.18, "structure_is_from": "the Materials Project"}, {"formula": "Ta", "space_group": "P-42_1m", "share_of_atoms": 0.083, "formation_energy_eV_per_atom": -0.01, "lies_below_the_elements_reference": true, "structure_is_from": "the Materials Project"}], "energy_above_that_mixture_meV_per_atom": 49}, "notes_on_the_results": {"notes": ["DFT often gives a metal weak moments that the real one lacks, so this one's may not be real.", "In its magnetic order, a distortion strains the crystal by up to 0.9% and shifts atoms by up to 0.05 Å, which is averaged out in the structure that is given."]}, "run_times": {"relaxation_and_ground_state": ["The learned potential PET-MAD, first guess at the structure, which DFT may not use (12 atoms): 17 s on 4 vCPUs (AMD EPYC).", "r²SCAN single point, 5 runs (12 atoms): from 12 s (200 k-points, light settings) to 67 s (200 k-points, spin-polarised, light settings) on 4 vCPUs (AMD EPYC), summing to 3.1 min.", "r²SCAN single point, 15 runs (spin-polarised): from 8 s (12 atoms, 240 k-points, light settings) to 69 s (24 atoms, 240 k-points) on 16 vCPUs (AMD EPYC), summing to 6.8 min.", "r²SCAN relaxation, 2 runs (spin-polarised): 25 s (12 atoms, 192 k-points, 5 steps) and 2.5 min (24 atoms, 240 k-points, 6 steps) on 16 vCPUs (AMD EPYC).", "r²SCAN single point, 4 runs (24 atoms, 120 k-points, spin-polarised, light settings): 66 to 89 s each on 16 vCPUs (AMD EPYC), summing to 5.3 min.", "r²SCAN single point with band energies (24 atoms, 240 k-points, bands at 164 k-points, spin-polarised): 2.1 min on 16 vCPUs (AMD EPYC).", "r²SCAN single point with density of states (24 atoms, 50 k-points, 400-point k-mesh for the density of states, spin-polarised): 55 s on 16 vCPUs (AMD EPYC).", "r²SCAN+SOC single point with density of states (24 atoms, 50 k-points, 400-point k-mesh for the density of states): 2.5 min on 16 vCPUs (AMD EPYC).", "Together these used 5.7 vCPU-hours."]}}